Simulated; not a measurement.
{"material": "amorphous SiO₂/largely crystalline HfO₂ with an oxide layer of 75% Ta and 25% Ca", "family": "dipole layers between amorphous silica and largely crystalline hafnia", "design": {"dopant": "Ca", "codopant": "Ta", "share": 75}, "added_cations_1e14_per_cm2": {"Ca": 1.81, "Ta": 5.44}, "method": "Learned potentials made this structure. NEP89 quenched the two films, and PET-MAD relaxed them, and then, with every mass set to 25 u, melted the middle of the stack at 5000 K, held it at 3200 K for 4.5 ps, cooled it to 1400 K in 9 ps and then to 100 K, and relaxed it. r²SCAN at 500 eV (PAW, Γ point, dipole correction) then relaxed it for up to 12 steps, towards 0.12 eV/Å. Atoms tagged 0 stayed where the potentials put them, and those tagged 2 moved as one body. The undoped stacks' and crystalline oxides' values were calculated beforehand in the DFT code, with the same PAW files. A threshold shift is the vacuum step of a blank, which is the same stack with a layer of HfO₂, less this stack's.", "check_against_measurements": "This method missed its check: for six elements, differences between mean shifts were 0.32 V off, where 0.25 was allowed and predicting no change gives 0.44. That supports a large change's direction, and not its size. The other quantities are unchecked. No measured shift was compared for Ca.", "limits": "There is no silicon channel, gate metal or fixed charge, and the layer was put at the interface by hand. The potentials have no explicit long-range electrostatics. PET-MAD's energies favour large dipoles more than r²SCAN's do, so it probably exaggerates differences between layers. The slab's free faces can set its gap. The melt's height is fixed by an assumed volume for each oxide, which the added thickness mostly repeats.", "note": "This is one small glass. Its step scatters from glass to glass by 0.6 to 1.2 V, depending on the layer, so only the mean of many is a prediction. A state's shares are as the DFT code divides it among the atoms, and another division would give other shares.", "zero_of_the_shifts": "The blank only adds HfO₂ to HfO₂, which should shift nothing, yet its vacuum step lies 0.26 ± 0.05 V from that of the stack with no layer, for an unknown cause. So the zero of these shifts is unsure by about that much, and those from the blank were mostly more negative than the measured ones.", "threshold_shift_of_all_cells_V": {"mean": -0.268, "standard_error": 0.07, "cells": 128, "mean_from_the_stack_with_no_layer": -0.003}, "r2SCAN": {"vacuum_step_hafnia_less_silica_eV": -1.67, "slab_gap_eV": 4.198, "highest_filled_state_shares": {"Si": 0.0, "O": 0.95, "Hf": 0.05, "Ta": 0.0, "Ca": 0.0}, "lowest_empty_state_shares": {"Si": 0.0, "O": 0.34, "Hf": 0.02, "Ta": 0.63, "Ca": 0.01}, "threshold_shift_V": -0.412, "largest_force_left_eV_per_angstrom": 0.081, "dopants": {"Ca": {"effective_coordination_number": 5.37, "oxygen_bond_angstrom": 2.469, "share_of_its_oxygens_on_Si": 0.3, "share_of_its_oxygens_on_Hf": 0.3}, "Ta": {"effective_coordination_number": 4.82, "oxygen_bond_angstrom": 1.918, "share_of_its_oxygens_on_Si": 0.29, "share_of_its_oxygens_on_Hf": 0.38}}, "Si_O_Si_bridges": 44, "oxygens_on_one_Si": 8, "O_O_bonds": 0}, "structure_from_the_learned_potentials": {"cell_angstrom": [10.5, 10.5, 30.0], "elements": "Si Si Si O O Si O Si O O O O O Si O Si O Si O O O Si O O Si O O O O O Si Si Si O Si Si O Si O O O O Si O Si O O O O O Si Si O O O Si Si O O O Si O O Si O O O O O O O O Hf O O O Hf O O O O O O O O O O O Hf Hf O O O O Hf O Hf Hf Hf Hf Hf O O O O Hf O Hf O Hf Hf O O O O Hf O O Hf O Hf Hf Hf O O Hf Hf O Hf Hf O O O O Hf O O O O O O O O O O O O O O O O Ta O Ta O O Ca O Ca Ta O O O O O Ta Ta Ta O", "tags": "1000001001111010101000100000111111001100000110100011111111101111011010001222122122122221111112211121212112121222112111222112211122122121112212211111111111111111111111111", "positions_angstrom": [[4.398, 6.338, 12.28], [4.351, 6.326, 9.078], [2.448, 8.462, 8.229], [2.838, 4.144, 6.389], [7.627, 9.33, 5.532], [5.653, 1.527, 7.979], [5.433, 0.427, 9.153], [7.677, 0.293, 6.226], [6.146, 0.677, 6.659], [0.831, 2.058, 9.607], [8.121, 8.699, 14.052], [4.158, 6.29, 10.681], [5.892, 6.052, 12.936], [7.079, 5.138, 6.332], [7.893, 9.944, 11.732], [1.261, 4.443, 6.639], [3.407, 1.582, 9.876], [0.442, 7.311, 6.58], [5.871, 9.865, 13.395], [1.574, 8.473, 6.846], [0.241, 3.421, 5.838], [9.214, 2.897, 6.154], [9.028, 5.017, 12.432], [8.537, 1.519, 5.495], [8.112, 7.9, 6.162], [5.745, 7.101, 8.92], [7.882, 7.853, 7.782], [10.353, 6.924, 8.031], [9.64, 4.221, 10.059], [10.45, 0.016, 11.766], [10.497, 7.707, 9.505], [9.189, 10.215, 10.794], [9.206, 5.537, 10.892], [10.409, 6.62, 10.712], [7.291, 6.694, 8.772], [4.309, 4.074, 7.068], [8.091, 0.771, 14.12], [7.502, 9.984, 13.294], [3.362, 9.729, 8.577], [4.557, 2.524, 7.38], [8.149, 4.062, 5.77], [8.451, 0.153, 7.644], [8.473, 1.536, 8.512], [9.47, 8.92, 9.859], [4.028, 0.08, 9.828], [7.405, 5.312, 7.923], [1.463, 8.365, 9.513], [3.285, 7.091, 8.144], [7.002, 2.208, 8.582], [9.685, 7.836, 5.727], [4.317, 9.447, 12.9], [9.978, 3.949, 13.274], [7.934, 6.323, 10.225], [3.446, 5.127, 12.808], [10.207, 2.667, 12.286], [0.556, 1.296, 12.551], [2.16, 2.268, 10.574], [8.897, 1.067, 9.979], [2.058, 1.577, 12.024], [4.376, 4.826, 8.502], [2.44, 4.77, 14.009], [2.761, 6.029, 15.017], [1.914, 3.894, 10.611], [0.587, 3.687, 9.601], [0.984, 4.418, 8.259], [4.103, 9.972, 11.333], [4.072, 7.842, 12.776], [9.368, 2.627, 7.752], [0.764, 1.894, 16.407], [7.318, 6.586, 5.597], [1.026, 5.926, 6.001], [5.529, 4.662, 6.142], [1.179, 9.868, 20.368], [3.696, 6.392, 22.682], [6.183, 1.146, 24.441], [3.696, 9.892, 22.684], [6.425, 2.935, 20.39], [6.225, 6.393, 22.485], [0.978, 6.388, 22.506], [5.038, 4.612, 20.803], [6.182, 4.644, 24.439], [3.383, 1.139, 24.502], [5.06, 1.098, 20.775], [8.623, 8.14, 24.505], [0.937, 4.639, 24.462], [6.183, 8.149, 24.435], [8.952, 2.886, 22.69], [9.988, 9.937, 15.596], [6.385, 9.916, 20.313], [3.744, 8.159, 19.023], [7.538, 8.151, 20.66], [10.29, 4.676, 20.857], [7.602, 4.604, 20.708], [6.225, 9.899, 22.481], [2.234, 6.39, 24.085], [5.935, 1.759, 16.316], [1.139, 6.383, 20.376], [8.974, 4.734, 19.233], [10.07, 1.137, 22.985], [9.105, 0.978, 18.964], [7.476, 9.891, 24.069], [2.283, 4.634, 20.56], [0.979, 9.891, 22.504], [6.407, 4.638, 15.663], [4.956, 6.371, 18.932], [2.234, 2.888, 24.085], [8.513, 8.154, 17.126], [10.067, 4.637, 22.987], [10.309, 8.126, 20.832], [7.475, 6.39, 24.072], [2.234, 9.89, 24.086], [8.952, 9.888, 22.688], [2.431, 2.911, 18.714], [2.333, 8.066, 20.508], [6.227, 2.889, 22.482], [1.07, 2.872, 20.365], [8.562, 6.388, 14.939], [10.034, 2.928, 18.989], [7.475, 2.887, 24.071], [3.383, 8.14, 24.501], [4.814, 4.642, 22.966], [3.762, 4.655, 19.166], [6.399, 6.425, 20.375], [0.98, 2.884, 22.503], [3.698, 2.891, 22.686], [8.933, 8.127, 19.175], [3.689, 1.053, 19.044], [5.046, 8.212, 20.754], [4.813, 8.143, 22.963], [4.815, 1.142, 22.965], [2.308, 1.176, 20.539], [0.938, 8.141, 24.462], [8.621, 4.637, 24.503], [10.272, 6.376, 18.872], [10.068, 8.14, 22.987], [5.031, 2.812, 18.887], [10.32, 1.089, 20.795], [7.804, 9.87, 18.884], [0.939, 1.141, 24.462], [8.625, 1.136, 24.504], [7.364, 3.564, 18.35], [8.953, 6.389, 22.693], [3.382, 4.641, 24.5], [5.043, 9.878, 18.696], [3.337, 1.261, 16.938], [4.111, 4.166, 17.097], [0.61, 1.033, 14.114], [0.872, 4.741, 13.578], [3.494, 9.966, 14.18], [2.526, 9.877, 18.808], [9.37, 3.259, 14.625], [2.028, 6.545, 16.651], [8.732, 1.411, 17.001], [9.498, 1.414, 15.324], [7.606, 1.344, 20.311], [7.773, 6.374, 18.892], [1.828, 10.23, 15.712], [5.916, 7.593, 15.511], [5.177, 9.971, 15.921], [6.704, 6.231, 14.685], [10.322, 9.827, 18.85], [2.476, 6.321, 18.639], [3.212, 8.043, 16.945], [1.451, 4.693, 16.886], [2.744, 3.386, 14.81], [9.289, 8.154, 15.535], [5.923, 3.38, 17.038], [2.288, 2.929, 16.636], [0.577, 7.506, 15.971]]}, "structure_after_r2SCAN": {"cell_angstrom": [10.5, 10.5, 30.0], "elements": "Si Si Si O O Si O Si O O O O O Si O Si O Si O O O Si O O Si O O O O O Si Si Si O Si Si O Si O O O O Si O Si O O O O O Si Si O O O Si Si O O O Si O O Si O O O O O O O O Hf O O O Hf O O O O O O O O O O O Hf Hf O O O O Hf O Hf Hf Hf Hf Hf O O O O Hf O Hf O Hf Hf O O O O Hf O O Hf O Hf Hf Hf O O Hf Hf O Hf Hf O O O O Hf O O O O O O O O O O O O O O O O Ta O Ta O O Ca O Ca Ta O O O O O Ta Ta Ta O", "tags": "1000001001111010101000100000111111001100000110100011111111101111011010001222122122122221111112211121212112121222112111222112211122122121112212211111111111111111111111111", "positions_angstrom": [[4.092, 6.311, 12.246], [4.351, 6.326, 9.078], [2.448, 8.462, 8.229], [2.838, 4.144, 6.389], [7.627, 9.33, 5.532], [5.653, 1.527, 7.979], [5.373, 0.492, 9.199], [7.677, 0.293, 6.226], [6.146, 0.677, 6.659], [0.721, 2.015, 9.524], [7.792, 8.633, 13.853], [4.025, 6.277, 10.646], [5.561, 6.033, 12.928], [7.079, 5.138, 6.332], [7.587, 9.854, 11.548], [1.261, 4.443, 6.639], [3.288, 1.577, 9.926], [0.442, 7.311, 6.58], [5.552, 9.786, 13.296], [1.574, 8.473, 6.846], [0.241, 3.421, 5.838], [9.214, 2.897, 6.154], [8.797, 4.978, 12.332], [8.537, 1.519, 5.495], [8.112, 7.9, 6.162], [5.745, 7.101, 8.92], [7.882, 7.853, 7.782], [10.353, 6.924, 8.031], [9.57, 4.222, 9.994], [10.146, -0.112, 11.859], [10.486, 7.688, 9.508], [8.988, 10.126, 10.76], [9.149, 5.528, 10.849], [10.387, 6.582, 10.705], [7.291, 6.694, 8.772], [4.309, 4.074, 7.068], [7.724, 0.73, 13.898], [7.159, 9.924, 13.106], [3.362, 9.729, 8.577], [4.557, 2.524, 7.38], [8.149, 4.062, 5.77], [8.451, 0.153, 7.644], [8.473, 1.536, 8.512], [9.405, 8.859, 9.844], [3.952, 0.103, 9.826], [7.405, 5.312, 7.923], [1.444, 8.367, 9.509], [3.285, 7.091, 8.144], [7.002, 2.208, 8.582], [9.685, 7.836, 5.727], [3.994, 9.396, 12.854], [9.676, 3.877, 13.175], [7.905, 6.36, 10.22], [3.134, 5.09, 12.74], [9.97, 2.592, 12.211], [0.269, 1.211, 12.55], [1.976, 2.169, 10.59], [8.835, 1.021, 9.979], [1.776, 1.411, 11.994], [4.376, 4.826, 8.502], [2.094, 4.736, 13.914], [2.398, 5.997, 14.926], [1.752, 3.794, 10.667], [0.509, 3.653, 9.558], [0.984, 4.418, 8.259], [3.894, 9.92, 11.288], [3.691, 7.797, 12.732], [9.368, 2.627, 7.752], [0.095, 1.928, 16.388], [7.318, 6.586, 5.597], [1.026, 5.926, 6.001], [5.529, 4.662, 6.142], [0.291, 9.919, 20.237], [2.761, 6.432, 22.542], [5.248, 1.186, 24.301], [2.761, 9.932, 22.544], [5.575, 2.971, 20.285], [5.29, 6.433, 22.344], [0.043, 6.428, 22.365], [4.15, 4.635, 20.676], [5.247, 4.684, 24.298], [2.448, 1.178, 24.362], [4.16, 1.132, 20.658], [7.688, 8.18, 24.364], [0.002, 4.679, 24.321], [5.248, 8.189, 24.294], [8.017, 2.925, 22.55], [9.506, 9.93, 15.547], [5.524, 9.966, 20.174], [2.886, 8.215, 18.928], [6.648, 8.207, 20.507], [9.392, 4.715, 20.725], [6.72, 4.66, 20.573], [5.29, 9.939, 22.34], [1.299, 6.429, 23.945], [5.251, 1.764, 16.189], [0.253, 6.431, 20.237], [8.114, 4.773, 19.099], [9.135, 1.177, 22.844], [8.233, 1.02, 18.807], [6.54, 9.93, 23.929], [1.391, 4.688, 20.416], [0.044, 9.93, 22.364], [5.748, 4.656, 15.673], [4.105, 6.415, 18.821], [1.299, 2.928, 23.944], [7.903, 8.211, 16.966], [9.132, 4.677, 22.847], [9.402, 8.165, 20.687], [6.54, 6.43, 23.931], [1.299, 9.93, 23.945], [8.017, 9.928, 22.548], [1.627, 2.954, 18.601], [1.432, 8.112, 20.382], [5.292, 2.928, 22.342], [0.196, 2.916, 20.226], [8.046, 6.339, 14.957], [9.19, 2.974, 18.85], [6.54, 2.926, 23.931], [2.448, 8.179, 24.361], [3.879, 4.682, 22.825], [2.909, 4.7, 19.057], [5.536, 6.474, 20.242], [0.045, 2.924, 22.362], [2.763, 2.931, 22.546], [8.068, 8.171, 19.022], [2.84, 1.094, 18.954], [4.149, 8.26, 20.632], [3.878, 8.183, 22.823], [3.88, 1.182, 22.824], [1.406, 1.221, 20.416], [0.004, 8.181, 24.322], [7.686, 4.676, 24.362], [9.407, 6.397, 18.739], [9.133, 8.18, 22.847], [4.222, 2.823, 18.773], [9.41, 1.14, 20.654], [6.921, 9.904, 18.693], [0.004, 1.181, 24.322], [7.69, 1.176, 24.363], [6.578, 3.518, 18.263], [8.018, 6.429, 22.552], [2.446, 4.681, 24.36], [4.199, 9.922, 18.582], [2.654, 1.317, 16.86], [3.36, 4.227, 17.025], [0.258, 1.007, 14.123], [0.54, 4.721, 13.468], [3.165, 9.933, 14.126], [1.666, 9.924, 18.682], [8.977, 3.217, 14.484], [1.488, 6.532, 16.462], [8.037, 1.388, 16.804], [9.007, 1.382, 15.227], [6.712, 1.348, 20.177], [6.902, 6.42, 18.743], [1.381, 10.149, 15.637], [5.446, 7.653, 15.463], [4.737, 9.93, 15.904], [6.203, 6.223, 14.72], [9.45, 9.889, 18.73], [1.643, 6.388, 18.498], [2.575, 8.102, 16.827], [0.78, 4.731, 16.671], [2.285, 3.335, 14.725], [8.792, 8.153, 15.424], [5.152, 3.358, 16.952], [1.62, 2.962, 16.513], [0.076, 7.468, 15.713]]}, "run_times": ["melt and quench of 2 cells with the learned potential PET-MAD, 64 runs (169 atoms): 2,121 to 4,996 s each on 4 vCPUs (AMD EPYC, Intel Xeon).", "r²SCAN relaxation, 128 runs (169 atoms): 104 to 1,045 s each on 16 vCPUs (AMD EPYC, Intel Xeon).", "HSE06 single point, 4 runs (169 atoms): 406 to 755 s each on 16 vCPUs (AMD EPYC)."]}